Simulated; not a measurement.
{"formula": "YVRh2Sb2", "space_group": "Pmn2_1", "property": "band gap", "method": {"name": "HSE06, without phonons or spin–orbit coupling, but for the values that name the coupling", "program": "dft", "known_error": "In our tests on 13 compounds of Ru, Rh or Os without moments, to which it gave under 2.3 eV, HSE06's gap was always wider than the measured one, by 0.35 eV on average."}, "notes": ["HSE06's band edges were sought on its k-mesh, at points where the ground state's bands lie at or near their edges, and where its own levels pointed to a narrower gap. So a place that symmetry doesn't fix is usually taken from those bands, and is only rough.", "The change that spin–orbit coupling makes to the gap is from HSE06 made self-consistent with it.", "Coordinates of k are in the reciprocal axes of the conventional cell."], "values": {"band_gap_eV": 1.0, "gap_type": "indirect", "valence_top_at": "zone-boundary point k = (0, 0.5, 0)", "conduction_bottom_at": "near k = (0.46, 0, 0)", "least_direct_gap_eV": 1.3, "least_direct_gap_at": "Γ", "band_gap_with_spin_orbit_eV": 0.96, "least_direct_gap_with_spin_orbit_eV": 1.29}, "structure": {"cell": {"a": 4.444, "b": 8.84, "c": 6.272}, "sites": [["Y", "2a", 0, 0.1236, 0], ["V", "2a", 0, 0.6173, 0.0228], ["Rh", "2a", 0, 0.3943, 0.2793], ["Rh", "2a", 0, 0.8377, 0.2289], ["Sb", "2a", 0, 0.1336, 0.4953], ["Sb", "2a", 0, 0.6213, 0.5372]], "relaxed_in": "r²SCAN", "starting_structure": "a calculated one from the Open Quantum Materials Database"}, "ground_state": {"method": "r²SCAN", "program": "dft", "energy_above_hull_meV_per_atom": 0, "band_gap_eV": 0.49, "band_gap_with_spin_orbit_eV": 0.47, "magnetic_order": "none"}, "run_times": {"this_property": ["HSE06 single point with band energies, 2 runs (12 atoms): 18 s (16 k-points, bands at 2 k-points) and 49 s (90 k-points, bands at 10 k-points) on 16 vCPUs (AMD EPYC).", "HSE06+SOC single point with band energies (12 atoms, 16 k-points, bands at 2 k-points): 2.4 min on 16 vCPUs (AMD EPYC).", "Together these used 55 vCPU-minutes."]}}